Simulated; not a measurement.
{"formula": "Cs2USeBr5", "space_group": "I4mm", "property": "effective masses", "method": {"name": "r²SCAN+U without spin–orbit coupling or phonons, as the bare bands' conductivity masses, averaged over each edge's carriers at 300 K", "program": "The DFT code and BoltzTraP2 26.3.1", "known_error": "We have no test on magnets or on bands as narrow as its electrons', whose masses depend strongly on the functional and the U, and whose real carriers often hop as small polarons."}, "notes": ["A carrier's mass is the harmonic mean over directions.", "The distance to the next band is the least at one k-point, among the states within 0.1 eV of the edge.", "Spin–orbit coupling splits a degenerate valence top, and can make the holes' density-of-states mass lighter.", "The moments are held in their order, which a real crystal may have lost at 300 K. Another order, even of nearly the same energy, can halve or double a heavy mass.", "Values are capped at 50 mₑ. A heavier mass is only rough, and the interpolation's noise can make it far too light.", "These masses can depend strongly on the U, and with the same U two codes differed by a quarter in one of our tests. Real carriers in such a crystal may hop as small polarons, which are left out.", "In reality an actinide's 5f bands are much changed by spin–orbit coupling and by correlation, which are left out, so the figures for any edge that is made of them are only a rough guide.", "The remaining notes are on the crystal's structure and ground state.", "The ground state's moments on uranium are the spins alone, without the orbital moments that spin–orbit coupling brings. The real moments on uranium, and their order, may be quite different, or they may vanish.", "In our tests on UO₂, CeO₂ and CeF₃, the gap in r²SCAN+U was about 1 to 3 eV too narrow (against the measured gaps in Chen and Kaltsoyannis, J. Phys. Chem. C 126, 11426, 2022; Lukens et al., Chemical Science, 2023; and Itoh et al., Journal of Luminescence, 2009).", "With spin–orbit coupling a gap in r²SCAN+U is usually too narrow, so it needn't be nearer the real one than the gap without.", "r²SCAN+U can choose the wrong magnetic order, or give one to a crystal that really has none."], "caution": "Some of these results are doubtful; see the notes after them.", "values": {"electron_mass_mₑ": 6.6, "electron_masses_by_direction_mₑ": {"in the ab plane": 4.4, "along c": "over 50"}, "electron_density_of_states_mass_mₑ": 10, "effective_density_of_conduction_states_at_300_K_per_cm3": 8.3e+20, "distance_to_the_next_conduction_band_of_its_spin_eV": 0.0, "hole_mass_mₑ": 3.0, "hole_masses_by_direction_mₑ": {"in the ab plane": 3.9, "along c": 2.0}, "hole_density_of_states_mass_mₑ": 4.2, "effective_density_of_valence_states_at_300_K_per_cm3": 2.2e+20, "distance_to_the_next_valence_band_of_its_spin_eV": 0.0}, "structure": {"cell": {"a": 7.849, "c": 11.195}, "sites": [["Cs", "4b", 0, 0.5, 0], ["U", "2a", 0, 0, 0.241], ["Se", "2a", 0, 0, 0.0135], ["Br", "2a", 0, 0, 0.4882], ["Br", "8c", 0.2487, 0.2487, 0.2507]], "relaxed_in": "r²SCAN+U (U = 1 eV on uranium)", "starting_structure": "a calculated one from the Alexandria database"}, "ground_state": {"method": "r²SCAN+U", "program": "dft", "energy_above_hull_meV_per_atom": 70, "magnetic_order": "antiferromagnetic"}, "notes_on_the_results": {"notes": ["Electrons: 4.43 mₑ in the ab plane and 230 along c, with a harmonic mean of 6.58. Their density-of-states mass, with all bands and valleys, is 10.3 mₑ. At the edge's own wavevector, the next band of its spin lies 0.19 eV higher. Among the states within 0.1 eV of the edge, that vertical distance falls to zero.", "Two bands of one spin meet at the valence top, to within 5 meV.", "The gap of these bands, 1.34 eV, is well under HSE06's, 2.30, so their edges may be other states than the real ones, or have other shapes.", "The magnetic cell is twice as large as the crystal's primitive cell. That folds the bands, so the next band can be the same one, brought from another wavevector."]}, "run_times": {"this_property": ["r²SCAN+U single point with band energies, 5 runs (18 atoms, 64 k-points, spin-polarised): from 50 s (bands at 16 k-points) to 6.5 min (bands at 320 k-points) on 16 vCPUs (Intel Xeon), summing to 19 min.", "BoltzTraP2, band interpolation and Boltzmann transport (18 atoms, 16 bands, 218 irreducible k-points): 4 s on 4 vCPUs (Intel Xeon).", "Together these used 5.2 vCPU-hours."]}}